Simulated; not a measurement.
{"formula": "NbCr2", "space_group": "Fd-3m", "property": "plasma frequency and Fermi velocity", "method": {"name": "r²SCAN", "program": "The DFT code and BoltzTraP2 26.3.1", "known_error": "In our tests on 28 metals, its plasma frequencies missed the measured ones by 13% in the median and were mostly too high, most of all in the magnets Fe and FeSn, at 1.7 and 2.6 times the measured."}, "notes": ["BoltzTraP2 interpolated the bands from 104 irreducible k-points. The sums over the Fermi surface are at 300 K, without spin–orbit coupling. The plasma frequency is Drude's, unscreened. All electrons are taken to have one mean free path λ, which isn't calculated. Correlations that make electrons heavier are left out.", "The remaining notes are on the crystal's structure and ground state.", "r²SCAN puts the magnetic metals Cr, Fe and Co too low in energy beside many of their compounds, so one that has been made can seem unstable, most of all where that element is among its competing phases."], "values": {"plasma_frequency_eV": 3.97, "rms_fermi_velocity_1e5_m_per_s": 2.82, "resistivity_times_mean_free_path_1e-16_ohm_m2": 9.97}, "structure": {"origin_choice": 2, "cell": {"a": 6.914}, "sites": [["Nb", "8a", 0.125, 0.125, 0.125], ["Cr", "16d", 0.5, 0.5, 0.5]], "relaxed_in": "r²SCAN", "starting_structure": "a measured one from the Crystallography Open Database"}, "ground_state": {"method": "r²SCAN", "program": "dft", "energy_above_hull_meV_per_atom": 151, "magnetic_order": "none"}, "run_times": {"this_property": ["r²SCAN single point with band energies, 3 runs (6 atoms, 8×8×8 k-mesh): from 11 s (bands at 45 k-points) to 15 s (bands at 104 k-points) on 4 vCPUs, summing to 39 s.", "BoltzTraP2, band interpolation and Boltzmann transport, 2 runs (6 atoms, 5 bands): 8 s (45 irreducible k-points) and 8 s (104 irreducible k-points) on 4 vCPUs (AMD EPYC).", "Together these used 3.7 vCPU-minutes."]}}